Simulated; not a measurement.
{"material": "amorphous W₅₄Pt₂₄Co₁₇B₅", "nominal_atomic_percent": {"B": 5.0, "Co": 17.0, "Pt": 24.0, "W": 54.0}, "how_its_cells_were_made": "The learned potential PET-OMat-S 1.0 cooled 6 melts of about 100 atoms (starting temperature 4500 K) at 120 K/ps, with its pressure corrected to DFT's, to 45% of their starting temperature, and then to 300 K in a few ps. VASP, in r²SCAN at one k-point, with collinear spin from a ferromagnetic start, then relaxed each glass's atoms and volume at 0 K. So fast a quench leaves more disorder than a real glass has, and the composition may really crystallise or unmix.", "cell": "Number 5 of 5. One cell's values scatter about the glass's.", "atoms_in_the_cell": {"B": 5, "Co": 17, "Pt": 24, "W": 54}, "structure": {"method": "A learned potential's quench, relaxed in r²SCAN by VASP.", "cubic_cell_side_angstrom": 11.374, "positions_angstrom": {"B": [[3.33, 0.75, 5.76], [0.79, 9.75, 7.2], [3.63, 1.81, 7.13], [6.55, 6.99, 10.15], [10.75, 7.39, 2.92]], "Co": [[10.11, 3.45, 9.97], [7.24, 8.08, 2.41], [3.49, 9.48, 9.38], [10.86, 1.21, 5.28], [4.97, 8.9, 2.79], [9.44, 7.07, 1.46], [10.49, 10.31, 4.79], [2.73, 3.78, 6.84], [4.2, 7.28, 10.12], [8.48, 0.61, 5.69], [2.98, 5.79, 0.21], [0.57, 8.34, 5.73], [8.72, 3.19, 2.29], [1.12, 1.77, 6.93], [1.82, 7.45, 9.78], [8.02, 3.73, 11.28], [7.33, 2.93, 6.28]], "Pt": [[5.21, 3.89, 5.24], [6.25, 3.28, 1.68], [5.4, 7.05, 0.96], [2.82, 4.62, 4.51], [10.19, 6.53, 5.83], [1.27, 3.66, 10.97], [4.73, 11.09, 4.03], [1.91, 1.87, 4.46], [3.83, 6.19, 6.42], [10.51, 1.77, 0.67], [9.25, 9.08, 6.45], [4.86, 9.61, 0.25], [8.07, 7.22, 4.54], [5.9, 7.91, 6.28], [9.26, 10.58, 0.56], [11.16, 2.81, 3.05], [3.02, 7.15, 2.5], [9.84, 2.56, 7.3], [0.61, 1.21, 9.75], [4.95, 0.35, 8.73], [7.02, 10.28, 7.12], [7.47, 5.42, 6.55], [2.85, 10.55, 2.19], [2.98, 0.2, 10.83]], "W": [[0.87, 9.88, 9.48], [9.18, 3.03, 4.79], [7.29, 4.6, 3.93], [10.95, 7.92, 8.21], [6.81, 10.53, 2.02], [1.95, 1.69, 1.54], [3.11, 5.11, 9.08], [8.0, 7.49, 8.22], [6.88, 11.03, 10.5], [0.67, 3.7, 8.34], [9.27, 1.11, 9.78], [5.51, 6.82, 3.89], [4.44, 4.93, 2.31], [7.81, 1.38, 0.85], [8.73, 6.03, 10.35], [6.09, 2.26, 10.35], [1.73, 10.58, 5.3], [4.42, 10.09, 6.58], [6.77, 1.58, 3.67], [5.57, 1.17, 6.1], [2.31, 8.67, 0.39], [9.04, 9.74, 9.25], [9.97, 5.36, 3.39], [7.4, 9.89, 4.44], [4.1, 2.38, 3.2], [5.58, 4.9, 10.68], [7.64, 8.51, 11.34], [3.08, 2.42, 9.21], [7.76, 3.75, 8.83], [0.55, 10.72, 0.57], [10.31, 4.53, 0.86], [1.71, 4.41, 2.23], [1.23, 6.02, 7.2], [7.47, 1.21, 8.04], [5.89, 8.9, 9.1], [0.36, 0.13, 3.05], [0.07, 5.84, 9.99], [10.7, 8.34, 11.07], [4.96, 0.88, 1.18], [0.91, 8.89, 3.15], [5.16, 3.31, 7.87], [9.49, 9.24, 2.76], [2.37, 11.29, 7.91], [0.94, 6.42, 4.22], [3.76, 3.22, 0.38], [5.6, 6.12, 8.33], [9.14, 0.67, 3.18], [9.83, 5.31, 7.98], [2.51, 8.37, 7.41], [10.62, 11.28, 7.63], [7.58, 5.62, 1.52], [0.34, 4.0, 5.45], [3.35, 8.48, 4.79], [0.66, 6.57, 1.19]]}}, "density": {"method": "The volume that VASP's r²SCAN gave after the learned potential's quench.", "known_error": "Against 31 measured amorphous metals it was 3% high on average, and its root-mean-square error in a change was 9%.", "g_per_cm3": 17.7}}